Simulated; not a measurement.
{"film": "amorphous In–Ga oxide (In:Ga = 1:1)", "defect": "an oxygen vacancy", "method": "Plane-wave PAW DFT in VASP 6.6.1, with the potentials In_d, Ga_d_GW, Zn, O and H, at 450 eV, in a periodic amorphous cell of about 72 metal atoms, made self-consistent at the one k-point (¼, ¼, ¼). Each run begins with a rough one in PBEsol, which in a charged cell gives a BRMIX warning, as it starts from neutral atoms. Every run is a single point at a structure that r²SCAN relaxed in our DFT code, in a cell that a learned potential had quenched. A defect's structure is a minimum from a search about one site. It needn't be the lowest there, nor its charge the stable one. The cell has one defect for about 100 O, and a uniform background cancels any charge. Its O are matched to the perfect film's by the least movement, which also names any vacant site, and a distance from the defect is from the nearest of that site and its H. r²SCAN and LAK are meta-GGAs, and HSE06 is a screened hybrid. A shift is a core electron's binding energy, as XPS sees it, less its element's mean in the perfect cell. An initial-state shift has no hole, and is that of the depth of r²SCAN's 1s level, for the metals too. A shift with the hole comes from the cost in total energy of taking an electron from one atom's O 1s, In 3d, Ga 2p or Zn 2p shell and out of the cell, while the valence electrons relax, without spin, and the atoms and the other core electrons are held. That cost less the 1s level's depth is set against its mean over eight O, or two atoms of that metal, drawn at random from the perfect cell, and the difference is added to the initial-state shift. A defect's cell is aligned with the perfect one on the levels of the half of the atoms that lie furthest from the defect. The atoms described are any hydroxyl's O, the nearest metal to any H on metal and, where electrons are trapped, the nearby metal or pair of metals whose spheres gain most s electrons in r²SCAN. Beside an H, those must also match the metals that hold the electrons in our DFT code. If that leaves no O or no metal, the most changed one is added, which is that within 4 Å whose 1s level the defect moves most, up or down. In, Ga and Zn count as bonded to O within 2.65, 2.35 and 2.5 Å, and to H within 2.45, 2.2 and 2.25, and H to O within 1.3.", "film's_making": "The film is modelled by 8 cubic, periodic and stoichiometric cells of 180 atoms, with no surface and no hydrogen of their own. A learned potential cooled each from a melt, at 10 K/ps from 1,900 to 700 K, at no pressure. r²SCAN relaxed the cells to zero pressure, though a cube keeps a shear stress of about 1 GPa, and aged them: it put a vacancy (neutral, and +2) or a proton at each O, or a hydride beside each metal atom, relaxed, undid that and relaxed again, and kept any form that was over 0.04 eV lower with no O–O or metal–metal bond. A wider search can still find lower ones. A sputtered or ALD film isn't made so, and its structure may differ.", "known_errors": "An initial-state shift can have the wrong sign beside a defect: in our first 450 or so defects, r²SCAN's hole added 0.4 to 1.0 eV at a hydroxyl, and took 0.3 to 1.0 eV from a metal with trapped electrons, 0.2 ± 0.1 from a hydride's metal and 0.1 ± 0.2 from an O beside a vacancy. Beside a charged defect that was alone, with no free carriers, the shifts would be roughly 0.2 eV higher for each positive charge and lower for each negative one, which can be 100% of them, and that isn't added. The few drawn atoms leave the zero of the shifts with a hole unsure by about 0.04 eV, or 8% of a shift of 0.5 eV. In five defects' cells, a cutoff of 600 eV or four k-points moved r²SCAN's shifts by at most 0.01 eV, or 2% of their mean size. Between gases, such shifts were within about 5% of those of PySCF with all electrons, though each metal had only two or three gases. No larger cell was tried, and no second code has repeated a film.", "lab_check": "Against hydroxyls' measured O 1s shifts in eight crystalline hydroxides and oxyhydroxides, r²SCAN's were 14% (0.16 eV) off on average, mostly too small, which passes our bar of 25%. LAK's and HSE06's were 12% off. In amorphous InGaZnO₄, ZnGa₂O₄ and ZnAl₂O₄, seven separations of O 1s from a metal's line, less the same in that metal's own oxide, were 92% (0.23 eV) off in r²SCAN, which misses that bar, though the sources themselves scatter by 0.1 to 0.3 eV. The shifts of metal–metal bonds in GaSe and InSe had the right sign and were 33% too small, but are too few for a test. No shift at a vacancy or a hydride was checked.", "series": "XPS shifts: oxygen vacancies in amorphous In–Ga oxide (In:Ga = 1:1)", "cell": {"name": "cell 8, site 73, from a later search", "atoms_with_no_defect": "In36 Ga36 O108", "side_Å": 13.16, "film's_density_g/cm³": 6.02}, "charge": "+2", "metals_about_the_vacant_site_in_the_perfect_film": "In3", "atoms_within_4_Å_of_the_defect_or_described_below,_by_their_numbers_in_this_cell,_xyz_in_Å": "the vacant site: 0.00 0.00 0.00; O 99: -1.19 0.65 2.15; In 8: 2.34 0.75 1.02; In 5: -2.10 -1.00 1.30; O 86: 2.46 0.16 -1.16; O 167: 1.41 -0.52 2.36; O 116: -1.60 -2.15 -0.81; Ga 62: -0.96 2.27 1.36; O 106: -1.25 2.53 -0.42; In 33: 0.23 -2.92 0.00; O 137: 0.32 0.36 -2.98; O 166: 0.90 2.30 1.83; O 177: -0.68 -2.42 1.78; In 16: -0.25 2.23 -2.29; O 89: -3.24 0.10 -0.09; Ga 39: 1.64 -0.92 -2.65; O 154: 1.21 -2.49 -1.75; In 30: -2.75 -0.77 -2.04; O 161: -2.38 1.36 -2.54; O 95: 1.74 2.75 -1.86; In 11: 0.26 0.65 3.76; O 149: 3.69 -1.00 1.00; O 148: 1.94 -3.25 1.19; Ga 37: 2.62 -1.93 2.29", "about_this_form": ["A wider search in r²SCAN has since found a lower form at this site and charge."], "atoms": [{"line": "O 1s of atom 116", "is": "the most changed O within 4 Å", "neighbours_(and_how_many_O_each_metal_has)": "Ga at 1.99 Å (5 O), In at 2.15 Å (5 O), In at 2.18 Å (6 O), In at 2.45 Å (5 O)", "from_the_defect_Å": 2.8, "in_the_perfect_film": "Ga at 1.91 Å (5 O), In at 2.10 Å (5 O), In at 2.12 Å (6 O)", "moved_from_there_Å": 0.15, "initial-state_shift_in_r²SCAN_eV": 0.1, "of_which_the_change_from_the_perfect_film_eV": 0.42, "shift_with_the_hole_eV": {"r²SCAN": -0.13, "LAK": -0.12, "HSE06": -0.13}}, {"line": "In 3d of atom 16", "is": "the most changed metal within 4 Å", "neighbours": "O at 2.07, 2.10, 2.14, 2.25 and 2.31 Å; nearest metal Ga at 3.28 Å", "from_the_defect_Å": 3.21, "in_the_perfect_film": "O at 2.05, 2.11, 2.13, 2.15 and 2.37 Å; nearest metal In at 3.26 Å", "moved_from_there_Å": 1.06, "initial-state_shift_in_r²SCAN_eV": 0.67, "of_which_the_change_from_the_perfect_film_eV": 0.38, "shift_with_the_hole_eV": {"r²SCAN": 0.68, "LAK": 0.66, "HSE06": 0.73}}], "other_atoms_within_4_Å": {"columns": "the atom (and its neighbours), its distance from the defect in Å, its initial-state shift in r²SCAN, and the change in that from the perfect film, in eV", "rows": ["O 99 (In2Ga) 2.54 -0.23 0.05", "In 8 (6 O) 2.66 0.45 0.33", "In 5 (5 O) 2.67 0.26 0.29", "O 86 (In2Ga2) 2.72 0.23 0.32", "O 167 (In2Ga) 2.80 0.07 0.27", "Ga 62 (4 O) 2.81 0.00 0.09", "O 106 (In2Ga) 2.86 0.24 0.03", "In 33 (5 O) 2.93 -0.16 0.17", "O 137 (InGa2) 3.02 0.18 0.22", "O 166 (In2Ga2, was InGa2) 3.08 0.68 0.24", "O 177 (In2Ga) 3.09 0.08 0.25", "O 89 (In4) 3.24 0.57 0.14", "Ga 39 (5 O) 3.25 -0.18 0.23", "O 154 (In2Ga) 3.27 -0.30 0.16", "In 30 (6 O) 3.51 0.47 0.20", "O 161 (In3Ga) 3.74 0.56 0.00", "O 95 (InGa2) 3.75 0.07 0.12", "In 11 (6 O, was 5 O) 3.83 -0.37 0.04", "O 149 (In3Ga) 3.95 -0.09 0.17", "O 148 (InGa2) 3.96 0.25 0.14", "Ga 37 (5 O) 3.98 0.25 0.11"]}, "initial-state_shifts_in_r²SCAN_of_the_cell's_107_O": {"mean_change_from_the_perfect_film_of_the_14_within_4_Å_eV": 0.18, "greatest_eV": {"here": 0.95, "at_the_same_sites_in_the_perfect_film": 0.91}, "number_over_+0.8_eV": {"here": 5, "at_the_same_sites_in_the_perfect_film": 3}}, "rough_addition_to_the_shifts_beside_the_defect_if_it_were_alone,_with_no_background_or_free_carriers,_as_a_point_charge_in_the_film's_calculated_static_permittivity_eV": 0.39, "mean_seconds_for_one_hole_on_16_vCPUs,_with_the_last_two_starting_from_r²SCAN's_orbitals": {"the start in PBEsol": 514, "r²SCAN": 704, "LAK": 910, "HSE06": 4248}, "run_times": ["r²SCAN ground state, with core levels and field gradients, in VASP, 2 runs (179 to 180 atoms): 702 to 1,006 s each on 16 vCPUs (AMD EPYC).", "single points with a core hole in r²SCAN, then LAK, then HSE06, in VASP, 2 runs (179 atoms): 4,465 to 8,291 s each on 16 vCPUs (AMD EPYC, Intel Xeon).", "LAK ground state, with core levels and field gradients, in VASP (179 atoms): 965 s on 16 vCPUs (AMD EPYC).", "HSE06 ground state, with core levels and field gradients, in VASP (179 atoms): 3,103 s on 16 vCPUs (AMD EPYC)."]}